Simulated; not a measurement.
{"material": "amorphous Lu₀.₈Si₀.₂O₁.₆ on GaAs", "family": "amorphous insulators on silicon, germanium and other cubic channels", "design": {"channel": "GaAs", "host": "Lu", "guest": "Si", "share": 0.2, "nitrogen": 0}, "what": "one periodic stack of amorphous Lu₀.₈Si₀.₂O₁.₆ and GaAs(001), with two interfaces", "formula": "Ga48Lu40As40O92Si10", "method": "A stack is periodic, with two abrupt interfaces on GaAs(001), and has no native oxide, interlayer, hydrogen or fixed charge. Both of the channel's faces end in Ga. The insulator has just enough extra anions to take the electrons of the faces' cut bonds. The insulator was melted and quenched between the faces by the learned potential PET-MAD, with every mass set to 25 u, under restraints that keep the channel whole, its back bonds free of anions, the anions apart and the film unpolarised. Then r²SCAN relaxed it for up to about eight steps at one k-point, with the channel's inner planes held, and lined up the two sides by the potentials at their atoms. The insulator's edges are medians over 6 cells of the glass alone, which PET-MAD quenched and r²SCAN relaxed. They are from PBE0 with 1/ε∞ of exact exchange, in one snapshot of PET-MAD's zero-point and 300 K vibrations. The channel's edges are HSE06's at r²SCAN's lattice, with the valence edge raised as spin–orbit coupling raises r²SCAN's. The code is our DFT code, but for the channel's lattice and spin–orbit shift and the glass's ε∞, which are VASP's.", "check_against_measurements": {"summary": "This method failed its check, against internal photoemission from one group on 12 channels and photoemission from seven groups on silicon. Between channels, a change in the insulator's conduction edge over the channel's valence edge was 0.68 eV off (root mean square), where 0.5 was allowed and predicting no change gives 0.70. A change of insulator was 0.69 eV off for electrons, against 0.64, and 0.87 for holes, against 0.92. Without silica, both were about twice as far off as predicting no change. Against internal photoemission, the conduction edges of insulators other than silica lay 0.5 eV too low on silicon, on average, and 0.5 eV too high on germanium. Barriers for holes were 0.7 eV too high on average, and Al₂O₃'s and HfO₂'s on silicon 0.9 to 2.3 eV too high. Nine of the alloy channels weren't compared, SiGe among them. The channel's gap, which the barrier for electrons subtracts, is unchecked, as are the density, the permittivity and the bonds.", "properties": {}}, "caveats": ["The potential feels no long-range field, and it sets where the ions near the interface end up, and so the interface's dipole. Melting eight pairs again in r²SCAN moved their mean barriers by up to 0.7 eV, and the standard errors leave that out.", "A stack has a gap if r²SCAN gives it over 0.3 eV at its one k-point. The others are averaged in, and the mean is unsound if they are the majority.", "By our own rule, a cell is partly crystallised if its cations' strongest Bragg peak is over half a perfect crystal's. Glassy ones have 0.15 to 0.4 of it, and some lie between.", "The hybrid's gaps of these glasses can miss those of real films by about 2 eV either way. Silica's is 9.9 eV against a measured 8.9 (Afanas'ev and Stesmans, 2000)."], "this_stack": {"electron_barrier_ev": 2.366, "hole_barrier_ev": 2.495, "r2scan_gap_at_one_k_point_ev": 1.841}, "mean_of_all_stacks": {"electron_barrier_ev": 2.01, "hole_barrier_ev": 2.85, "percent_with_a_gap": 100.0}, "partly_crystallised": false, "strongest_bragg_peak_of_the_cations": 0.267, "mean_atom_of_the_channel_faces": {"bonds_to_insulator_anions": 1.875, "bonds_to_insulator_cations": 0.062, "bonds_along_the_face": 0.0, "share_with_under_four_bonds": 0.125}, "largest_force_left_ev_angstrom": 0.487, "quench_ps": 13.8, "structure_from_learned_potential": {"lattice_angstrom": [[11.336, 0.0, 0.0], [0.0, 11.336, 0.0], [0.0, 0.0, 31.34]], "sites_fractional": [["Ga", 0.9757, 0.0036, 0.4579], ["Ga", 0.2695, 0.2719, 0.452], ["Ga", 0.9726, 0.4728, 0.4474], ["Ga", 0.2904, 0.7774, 0.4617], ["Ga", 0.4809, 0.9779, 0.4406], ["Ga", 0.7457, 0.2697, 0.4484], ["Ga", 0.4776, 0.4916, 0.4474], ["Ga", 0.7982, 0.7639, 0.4544], ["As", 0.1251, 0.3712, 0.4067], ["As", 0.3761, 0.1323, 0.4058], ["As", 0.13, 0.8839, 0.4168], ["As", 0.3667, 0.6352, 0.4073], ["As", 0.6175, 0.3829, 0.4032], ["As", 0.8681, 0.1291, 0.4079], ["As", 0.6363, 0.8642, 0.4096], ["As", 0.8846, 0.6278, 0.4034], ["Ga", 0.9984, 0.2469, 0.3616], ["Ga", 0.2455, 0.9991, 0.3635], ["Ga", 0.0122, 0.7588, 0.3631], ["Ga", 0.2466, 0.5033, 0.3619], ["Ga", 0.5026, 0.2522, 0.3596], ["Ga", 0.7496, 0.9997, 0.3623], ["Ga", 0.501, 0.7483, 0.362], ["Ga", 0.7503, 0.504, 0.3606], ["As", 0.125, 0.125, 0.3165], ["As", 0.375, 0.375, 0.3165], ["As", 0.125, 0.625, 0.3165], ["As", 0.375, 0.875, 0.3165], ["As", 0.625, 0.125, 0.3165], ["As", 0.875, 0.375, 0.3165], ["As", 0.625, 0.625, 0.3165], ["As", 0.875, 0.875, 0.3165], ["Ga", 0.0, 0.0, 0.2713], ["Ga", 0.25, 0.25, 0.2713], ["Ga", 0.0, 0.5, 0.2713], ["Ga", 0.25, 0.75, 0.2713], ["Ga", 0.5, 0.0, 0.2713], ["Ga", 0.75, 0.25, 0.2713], ["Ga", 0.5, 0.5, 0.2713], ["Ga", 0.75, 0.75, 0.2713], ["As", 0.125, 0.375, 0.2261], ["As", 0.375, 0.125, 0.2261], ["As", 0.125, 0.875, 0.2261], ["As", 0.375, 0.625, 0.2261], ["As", 0.625, 0.375, 0.2261], ["As", 0.875, 0.125, 0.2261], ["As", 0.625, 0.875, 0.2261], ["As", 0.875, 0.625, 0.2261], ["Ga", 0.0, 0.25, 0.1809], ["Ga", 0.25, 0.0, 0.1809], ["Ga", 0.0, 0.75, 0.1809], ["Ga", 0.25, 0.5, 0.1809], ["Ga", 0.5, 0.25, 0.1809], ["Ga", 0.75, 0.0, 0.1809], ["Ga", 0.5, 0.75, 0.1809], ["Ga", 0.75, 0.5, 0.1809], ["As", 0.125, 0.125, 0.1356], ["As", 0.375, 0.375, 0.1356], ["As", 0.125, 0.625, 0.1356], ["As", 0.375, 0.875, 0.1356], ["As", 0.625, 0.125, 0.1356], ["As", 0.875, 0.375, 0.1356], ["As", 0.625, 0.625, 0.1356], ["As", 0.875, 0.875, 0.1356], ["Ga", 0.9966, 0.0019, 0.0872], ["Ga", 0.2444, 0.2577, 0.092], ["Ga", 0.002, 0.4983, 0.0896], ["Ga", 0.2432, 0.7528, 0.0897], ["Ga", 0.5004, 0.0026, 0.0917], ["Ga", 0.7549, 0.2477, 0.0867], ["Ga", 0.5049, 0.4993, 0.0901], ["Ga", 0.7444, 0.753, 0.0916], ["As", 0.1368, 0.3864, 0.0425], ["As", 0.3686, 0.1288, 0.051], ["As", 0.1151, 0.8677, 0.0412], ["As", 0.3833, 0.6364, 0.0472], ["As", 0.6207, 0.3723, 0.0398], ["As", 0.8847, 0.1321, 0.0371], ["As", 0.6218, 0.8796, 0.0446], ["As", 0.8731, 0.6311, 0.0468], ["Ga", 0.0593, 0.235, 0.9933], ["Ga", 0.2405, 0.0127, 0.005], ["Ga", 0.9665, 0.7625, 0.9935], ["Ga", 0.2901, 0.5046, 0.9983], ["Ga", 0.4615, 0.2602, 0.0007], ["Ga", 0.7662, 0.9791, 0.9989], ["Ga", 0.4631, 0.79, 0.0004], ["Ga", 0.731, 0.528, 0.0039], ["O", 0.0308, 0.7534, 0.5267], ["Lu", 0.7449, 0.8803, 0.7187], ["Lu", 0.6748, 0.332, 0.7346], ["Lu", 0.213, 0.8177, 0.7195], ["O", 0.8989, 0.3074, 0.5646], ["O", 0.1681, 0.8433, 0.8631], ["O", 0.2819, 0.2645, 0.868], ["O", 0.3499, 0.5286, 0.8121], ["Lu", 0.3058, 0.9256, 0.8205], ["Lu", 0.0713, 0.235, 0.5436], ["O", 0.4438, 0.5219, 0.5626], ["O", 0.8645, 0.8958, 0.4791], ["O", 0.9517, 0.4862, 0.8806], ["O", 0.5404, 0.7375, 0.5536], ["O", 0.1804, 0.5466, 0.8683], ["Lu", 0.8342, 0.458, 0.5328], ["O", 0.0612, 0.1122, 0.7348], ["O", 0.6715, 0.547, 0.5578], ["O", 0.2396, 0.6021, 0.9546], ["O", 0.2033, 0.3995, 0.5607], ["O", 0.1913, 0.298, 0.6962], ["O", 0.4745, 0.1676, 0.952], ["O", 0.5551, 0.9869, 0.6128], ["O", 0.6406, 0.8082, 0.8307], ["Si", 0.7656, 0.517, 0.6758], ["O", 0.4709, 0.1362, 0.534], ["Lu", 0.5539, 0.5924, 0.9154], ["O", 0.9247, 0.949, 0.7055], ["O", 0.5264, 0.2782, 0.8489], ["Lu", 0.9772, 0.2898, 0.7222], ["O", 0.4018, 0.4888, 0.8919], ["O", 0.5972, 0.4074, 0.9194], ["Lu", 0.09, 0.511, 0.9306], ["O", 0.5471, 0.6471, 0.6332], ["Lu", 0.1601, 0.8527, 0.5633], ["O", 0.933, 0.2172, 0.6629], ["Lu", 0.4504, 0.3452, 0.7958], ["O", 0.486, 0.9786, 0.8062], ["O", 0.8133, 0.8049, 0.5629], ["O", 0.682, 0.0008, 0.9489], ["O", 0.0542, 0.4608, 0.7526], ["O", 0.2284, 0.2174, 0.5044], ["O", 0.2799, 0.7447, 0.7815], ["O", 0.3458, 0.5049, 0.6474], ["O", 0.6258, 0.305, 0.6651], ["O", 0.8781, 0.7976, 0.8746], ["Lu", 0.013, 0.83, 0.8283], ["Lu", 0.8608, 0.9841, 0.5488], ["O", 0.3744, 0.6975, 0.8675], ["O", 0.0914, 0.6684, 0.6999], ["O", 0.7158, 0.6055, 0.9543], ["Lu", 0.97, 0.2571, 0.886], ["O", 0.9849, 0.6538, 0.9496], ["O", 0.5244, 0.2275, 0.7513], ["O", 0.7934, 0.0559, 0.6102], ["O", 0.6626, 0.057, 0.6804], ["Lu", 0.6724, 0.3886, 0.8585], ["Si", 0.3692, 0.6363, 0.7772], ["Lu", 0.3675, 0.3134, 0.5396], ["O", 0.7291, 0.8511, 0.6463], ["O", 0.6829, 0.0222, 0.8559], ["O", 0.403, 0.8946, 0.4819], ["O", 0.8176, 0.284, 0.8514], ["Lu", 0.2924, 0.8042, 0.9142], ["Lu", 0.1492, 0.5745, 0.5377], ["O", 0.0784, 0.2879, 0.8306], ["Si", 0.6143, 0.1577, 0.5357], ["Lu", 0.5122, 0.0322, 0.7387], ["Lu", 0.7976, 0.2672, 0.621], ["Lu", 0.8077, 0.1244, 0.815], ["Lu", 0.5219, 0.1752, 0.638], ["O", 0.3477, 0.7591, 0.6705], ["O", 0.3715, 0.3785, 0.9751], ["O", 0.2724, 0.2847, 0.7823], ["Lu", 0.4318, 0.3071, 0.9076], ["O", 0.6403, 0.2273, 0.5805], ["O", 0.8227, 0.2349, 0.7574], ["O", 0.9919, 0.0814, 0.5099], ["O", 0.874, 0.8797, 0.9695], ["O", 0.5486, 0.5836, 0.4872], ["O", 0.915, 0.6057, 0.5747], ["Lu", 0.5285, 0.4516, 0.6298], ["O", 0.4073, 0.2992, 0.6084], ["O", 0.9841, 0.6527, 0.8034], ["O", 0.0185, 0.9465, 0.59], ["O", 0.5041, 0.6775, 0.7724], ["O", 0.6641, 0.2397, 0.4975], ["O", 0.1493, 0.1133, 0.9742], ["Lu", 0.0231, 0.63, 0.6364], ["Lu", 0.6678, 0.6484, 0.8003], ["Lu", 0.0545, 0.486, 0.8227], ["O", 0.4894, 0.761, 0.9438], ["O", 0.9212, 0.0818, 0.8766], ["O", 0.0303, 0.33, 0.9459], ["Lu", 0.4977, 0.9923, 0.9337], ["O", 0.1859, 0.9575, 0.6687], ["O", 0.8409, 0.639, 0.666], ["Lu", 0.1966, 0.4898, 0.7054], ["O", 0.0166, 0.4931, 0.5031], ["O", 0.8225, 0.6566, 0.4996], ["O", 0.3803, 0.3827, 0.4743], ["O", 0.0875, 0.8831, 0.7629], ["Lu", 0.8442, 0.6337, 0.9025], ["O", 0.7523, 0.4642, 0.6279], ["O", 0.2119, 0.0892, 0.8114], ["O", 0.551, 0.8608, 0.708], ["O", 0.6668, 0.0226, 0.5322], ["O", 0.6241, 0.4436, 0.7901], ["O", 0.256, 0.7142, 0.5133], ["O", 0.3518, 0.5685, 0.7321], ["O", 0.3403, 0.8804, 0.5871], ["Si", 0.2116, 0.2266, 0.8261], ["Si", 0.3207, 0.5678, 0.8626], ["Lu", 0.368, 0.9392, 0.6529], ["O", 0.3995, 0.1084, 0.6825], ["Lu", 0.2194, 0.3347, 0.6281], ["O", 0.8432, 0.446, 0.7109], ["Lu", 0.3638, 0.6671, 0.6095], ["O", 0.6862, 0.5831, 0.8653], ["O", 0.0899, 0.4693, 0.6472], ["O", 0.1316, 0.1793, 0.6032], ["Lu", 0.2508, 0.1432, 0.7334], ["Si", 0.9, 0.7127, 0.5386], ["O", 0.6856, 0.9891, 0.7737], ["O", 0.3826, 0.9451, 0.8853], ["Si", 0.997, 0.9877, 0.7485], ["O", 0.3261, 0.9661, 0.7436], ["Lu", 0.4928, 0.9231, 0.5473], ["Lu", 0.8159, 0.9537, 0.9035], ["Si", 0.5485, 0.5985, 0.5379], ["Lu", 0.5041, 0.6817, 0.7007], ["Si", 0.6191, 0.9421, 0.819], ["Lu", 0.0315, 0.0542, 0.6462], ["O", 0.7772, 0.7144, 0.7494], ["O", 0.1686, 0.685, 0.596], ["O", 0.844, 0.3866, 0.4681], ["O", 0.354, 0.9144, 0.9764], ["Lu", 0.9415, 0.6189, 0.739], ["O", 0.6336, 0.5265, 0.6965], ["Lu", 0.7185, 0.6884, 0.6073], ["Si", 0.6891, 0.985, 0.6364], ["O", 0.9223, 0.9882, 0.7925]]}, "structure_after_r2scan": {"lattice_angstrom": [[11.336, 0.0, 0.0], [0.0, 11.336, 0.0], [0.0, 0.0, 31.34]], "sites_fractional": [["Ga", 0.9701, 0.9972, 0.4594], ["Ga", 0.266, 0.2677, 0.452], ["Ga", 0.9699, 0.4688, 0.4489], ["Ga", 0.2877, 0.7731, 0.4606], ["Ga", 0.4783, 0.9748, 0.4397], ["Ga", 0.7407, 0.2652, 0.4482], ["Ga", 0.4743, 0.4871, 0.4475], ["Ga", 0.7939, 0.7567, 0.455], ["As", 0.123, 0.3702, 0.4071], ["As", 0.3739, 0.1301, 0.4056], ["As", 0.1274, 0.8824, 0.4171], ["As", 0.3663, 0.6322, 0.4069], ["As", 0.6149, 0.3807, 0.4031], ["As", 0.8664, 0.1256, 0.4087], ["As", 0.6352, 0.8619, 0.4096], ["As", 0.8848, 0.6247, 0.4042], ["Ga", 0.9967, 0.2454, 0.3621], ["Ga", 0.2435, 0.9972, 0.3635], ["Ga", 0.0108, 0.757, 0.3635], ["Ga", 0.2453, 0.5013, 0.362], ["Ga", 0.5006, 0.2501, 0.3595], ["Ga", 0.7483, 0.9981, 0.3624], ["Ga", 0.5, 0.7471, 0.362], ["Ga", 0.7498, 0.5028, 0.3611], ["As", 0.125, 0.125, 0.3165], ["As", 0.375, 0.375, 0.3165], ["As", 0.125, 0.625, 0.3165], ["As", 0.375, 0.875, 0.3165], ["As", 0.625, 0.125, 0.3165], ["As", 0.875, 0.375, 0.3165], ["As", 0.625, 0.625, 0.3165], ["As", 0.875, 0.875, 0.3165], ["Ga", 0.0, 0.0, 0.2713], ["Ga", 0.25, 0.25, 0.2713], ["Ga", 0.0, 0.5, 0.2713], ["Ga", 0.25, 0.75, 0.2713], ["Ga", 0.5, 0.0, 0.2713], ["Ga", 0.75, 0.25, 0.2713], ["Ga", 0.5, 0.5, 0.2713], ["Ga", 0.75, 0.75, 0.2713], ["As", 0.125, 0.375, 0.2261], ["As", 0.375, 0.125, 0.2261], ["As", 0.125, 0.875, 0.2261], ["As", 0.375, 0.625, 0.2261], ["As", 0.625, 0.375, 0.2261], ["As", 0.875, 0.125, 0.2261], ["As", 0.625, 0.875, 0.2261], ["As", 0.875, 0.625, 0.2261], ["Ga", 0.0, 0.25, 0.1809], ["Ga", 0.25, 0.0, 0.1809], ["Ga", 0.0, 0.75, 0.1809], ["Ga", 0.25, 0.5, 0.1809], ["Ga", 0.5, 0.25, 0.1809], ["Ga", 0.75, 0.0, 0.1809], ["Ga", 0.5, 0.75, 0.1809], ["Ga", 0.75, 0.5, 0.1809], ["As", 0.125, 0.125, 0.1356], ["As", 0.375, 0.375, 0.1356], ["As", 0.125, 0.625, 0.1356], ["As", 0.375, 0.875, 0.1356], ["As", 0.625, 0.125, 0.1356], ["As", 0.875, 0.375, 0.1356], ["As", 0.625, 0.625, 0.1356], ["As", 0.875, 0.875, 0.1356], ["Ga", 0.9992, 0.9983, 0.0875], ["Ga", 0.2456, 0.2559, 0.0922], ["Ga", 0.0035, 0.4961, 0.0892], ["Ga", 0.2452, 0.7501, 0.0904], ["Ga", 0.5032, 1.0, 0.0922], ["Ga", 0.7562, 0.2472, 0.0866], ["Ga", 0.5093, 0.4949, 0.0907], ["Ga", 0.7475, 0.7491, 0.0916], ["As", 0.1377, 0.3821, 0.0421], ["As", 0.3685, 0.1231, 0.0526], ["As", 0.1159, 0.8605, 0.0424], ["As", 0.3853, 0.6294, 0.05], ["As", 0.6221, 0.3695, 0.0392], ["As", 0.8863, 0.1274, 0.0384], ["As", 0.6249, 0.8759, 0.0461], ["As", 0.8717, 0.624, 0.0467], ["Ga", 0.0586, 0.2223, 0.9955], ["Ga", 0.2446, 0.0021, 0.0069], ["Ga", 0.9692, 0.7521, 0.9945], ["Ga", 0.297, 0.4982, 0.9999], ["Ga", 0.4606, 0.2542, 0.0027], ["Ga", 0.7719, 0.972, 0.0006], ["Ga", 0.4691, 0.7781, 0.0038], ["Ga", 0.7325, 0.5237, 0.0002], ["O", 0.0182, 0.7363, 0.5267], ["Lu", 0.7457, 0.8502, 0.7214], ["Lu", 0.6726, 0.3145, 0.7372], ["Lu", 0.2218, 0.8111, 0.7226], ["O", 0.8903, 0.303, 0.566], ["O", 0.1797, 0.8188, 0.8699], ["O", 0.3245, 0.2319, 0.8608], ["O", 0.2869, 0.5369, 0.8104], ["Lu", 0.3162, 0.923, 0.8294], ["Lu", 0.0619, 0.2331, 0.5432], ["O", 0.4311, 0.5106, 0.5625], ["O", 0.86, 0.8881, 0.4801], ["O", 0.9739, 0.4803, 0.8816], ["O", 0.5143, 0.7271, 0.5551], ["O", 0.2105, 0.4831, 0.8813], ["Lu", 0.8205, 0.4473, 0.532], ["O", 0.0577, 0.1041, 0.7376], ["O", 0.6574, 0.5374, 0.5606], ["O", 0.243, 0.5997, 0.9586], ["O", 0.1952, 0.3894, 0.5614], ["O", 0.1873, 0.2939, 0.6954], ["O", 0.4781, 0.1545, 0.9562], ["O", 0.5502, 0.9763, 0.6112], ["O", 0.6171, 0.7798, 0.8278], ["Si", 0.7634, 0.5134, 0.6816], ["O", 0.4676, 0.1356, 0.5334], ["Lu", 0.5639, 0.5887, 0.9108], ["O", 0.9129, 0.9478, 0.7067], ["O", 0.5677, 0.2312, 0.8594], ["Lu", 0.9739, 0.2809, 0.7251], ["O", 0.4441, 0.4442, 0.8638], ["O", 0.598, 0.4079, 0.9234], ["Lu", 0.0945, 0.4936, 0.9359], ["O", 0.5455, 0.6353, 0.6347], ["Lu", 0.1461, 0.8436, 0.5592], ["O", 0.9258, 0.2121, 0.6649], ["Lu", 0.4642, 0.287, 0.8083], ["O", 0.4907, 0.9745, 0.8089], ["O", 0.7996, 0.7951, 0.5626], ["O", 0.6891, 0.994, 0.951], ["O", 0.0606, 0.4492, 0.7546], ["O", 0.2215, 0.2143, 0.5041], ["O", 0.2925, 0.7658, 0.7907], ["O", 0.3543, 0.509, 0.654], ["O", 0.6185, 0.2962, 0.6667], ["O", 0.892, 0.7914, 0.8747], ["Lu", 0.0301, 0.8254, 0.8301], ["Lu", 0.8508, 0.9739, 0.5501], ["O", 0.3862, 0.6514, 0.8789], ["O", 0.0862, 0.6626, 0.6987], ["O", 0.7262, 0.6037, 0.9512], ["Lu", 0.9832, 0.2437, 0.8859], ["O", 0.9896, 0.6428, 0.9516], ["O", 0.5374, 0.1971, 0.7556], ["O", 0.7871, 0.0451, 0.6135], ["O", 0.6445, 0.0398, 0.6816], ["Lu", 0.6859, 0.374, 0.8614], ["Si", 0.3464, 0.6403, 0.7801], ["Lu", 0.3621, 0.3098, 0.5398], ["O", 0.7213, 0.8383, 0.6478], ["O", 0.6918, 0.9866, 0.8571], ["O", 0.401, 0.8893, 0.4803], ["O", 0.8348, 0.2768, 0.8507], ["Lu", 0.2987, 0.7746, 0.92], ["Lu", 0.1456, 0.5648, 0.5375], ["O", 0.1038, 0.2801, 0.8348], ["Si", 0.611, 0.1563, 0.5358], ["Lu", 0.5119, 0.0093, 0.7386], ["Lu", 0.7924, 0.265, 0.6231], ["Lu", 0.804, 0.1099, 0.8171], ["Lu", 0.5191, 0.1657, 0.6378], ["O", 0.3505, 0.7735, 0.6656], ["O", 0.3742, 0.3721, 0.9742], ["O", 0.285, 0.2383, 0.7812], ["Lu", 0.451, 0.2904, 0.9097], ["O", 0.6363, 0.2233, 0.5813], ["O", 0.8217, 0.2208, 0.7596], ["O", 0.9866, 0.0714, 0.5121], ["O", 0.881, 0.8738, 0.9725], ["O", 0.5438, 0.5766, 0.4884], ["O", 0.8986, 0.5966, 0.5764], ["Lu", 0.526, 0.4424, 0.6292], ["O", 0.3988, 0.2928, 0.6093], ["O", 0.0155, 0.6457, 0.8072], ["O", 0.0072, 0.9287, 0.5913], ["O", 0.4846, 0.6199, 0.7746], ["O", 0.6646, 0.2435, 0.4994], ["O", 0.1543, 0.1048, 0.9768], ["Lu", 0.0189, 0.6263, 0.6366], ["Lu", 0.6582, 0.6198, 0.7981], ["Lu", 0.0876, 0.4779, 0.8249], ["O", 0.5015, 0.7449, 0.9483], ["O", 0.9229, 0.0726, 0.8791], ["O", 0.0261, 0.315, 0.9484], ["Lu", 0.5048, 0.9766, 0.9383], ["O", 0.1694, 0.9622, 0.6727], ["O", 0.8367, 0.6357, 0.6699], ["Lu", 0.1938, 0.4873, 0.7028], ["O", 0.0088, 0.4792, 0.5058], ["O", 0.8108, 0.6453, 0.4998], ["O", 0.3758, 0.3791, 0.4742], ["O", 0.0766, 0.8654, 0.7595], ["Lu", 0.8607, 0.6247, 0.8995], ["O", 0.7449, 0.4609, 0.6333], ["O", 0.1913, 0.0607, 0.8251], ["O", 0.5595, 0.823, 0.7195], ["O", 0.6629, 0.0214, 0.5316], ["O", 0.6243, 0.4094, 0.7955], ["O", 0.2455, 0.7067, 0.5107], ["O", 0.3047, 0.6217, 0.731], ["O", 0.3228, 0.892, 0.5797], ["Si", 0.222, 0.1984, 0.8267], ["Si", 0.3324, 0.5299, 0.8615], ["Lu", 0.3352, 0.9471, 0.6446], ["O", 0.3902, 0.0998, 0.6788], ["Lu", 0.2087, 0.3187, 0.6276], ["O", 0.8444, 0.4377, 0.7143], ["Lu", 0.3638, 0.6645, 0.6091], ["O", 0.7028, 0.5697, 0.8633], ["O", 0.0918, 0.4664, 0.6451], ["O", 0.1164, 0.1694, 0.603], ["Lu", 0.2455, 0.1289, 0.7257], ["Si", 0.8864, 0.7006, 0.5393], ["O", 0.6894, 0.9644, 0.7751], ["O", 0.3958, 0.9166, 0.8908], ["Si", 0.9919, 0.9788, 0.7491], ["O", 0.3254, 0.9631, 0.7442], ["Lu", 0.4862, 0.9185, 0.5457], ["Lu", 0.8236, 0.9418, 0.9054], ["Si", 0.5366, 0.5899, 0.539], ["Lu", 0.4883, 0.6631, 0.7013], ["Si", 0.6196, 0.9181, 0.8193], ["Lu", 0.0079, 0.0414, 0.6474], ["O", 0.7884, 0.6946, 0.7569], ["O", 0.1663, 0.6793, 0.595], ["O", 0.8396, 0.3821, 0.4669], ["O", 0.3593, 0.8997, 0.9808], ["Lu", 0.9542, 0.611, 0.7445], ["O", 0.634, 0.5237, 0.7044], ["Lu", 0.7183, 0.6738, 0.6109], ["Si", 0.6796, 0.9713, 0.6379], ["O", 0.9267, 0.9824, 0.7951]]}, "definitions": "The barrier for holes is the channel's valence edge less the insulator's, and that for electrons is the insulator's conduction edge less the channel's. By our own rule, the glass's valence edge passes over one filled level for every 20 anions, which in oxides usually puts it 0.2 to 0.7 eV under the highest, and with nitrogen can put it further. Its conduction edge passes over up to as many empty levels that are spread over fewer than ten atoms.", "run_times": ["r²SCAN and HSE06 on the channel's crystal in our DFT code (8 atoms): 46 s on 16 vCPUs (Intel Xeon).", "melt, quench and vibrations of the glass with PET-MAD, 6 runs (104 atoms): 1,004 to 2,505 s each on 4 vCPUs (AMD EPYC, Intel Xeon).", "r²SCAN relaxation of the glass in our DFT code, 6 runs (104 atoms): 158 to 762 s each on 16 vCPUs (AMD EPYC, Intel Xeon).", "levels of the glass in our DFT code, once with HSE06 and twice with dielectric-dependent PBE0, 6 runs (104 atoms): 435 to 1,070 s each on 16 vCPUs (AMD EPYC, Intel Xeon).", "melt and quench of the insulator on the channel with PET-MAD, 10 runs (230 atoms): 577 to 2,145 s each on 16 vCPUs (AMD EPYC, Intel Xeon).", "r²SCAN relaxation of the stack in our DFT code, 10 runs (230 atoms): 329 to 894 s each on 16 vCPUs (AMD EPYC, Intel Xeon)."]}